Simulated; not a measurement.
{"formula": "KGaP2O7", "space_group": "P2_1/c", "property": "band gap", "method": {"name": "HSE06, without phonons or spin–orbit coupling, but for the values that name the coupling", "program": "dft"}, "notes": ["Coordinates of k are in the reciprocal axes of the conventional cell."], "values": {"band_gap_eV": 6.69, "gap_type": "indirect", "valence_top_at": "zone-boundary point k = (0.5, 0, 0)", "conduction_bottom_at": "Γ", "least_direct_gap_eV": 6.81, "least_direct_gap_at": "Γ", "band_gap_with_spin_orbit_eV": 6.69}, "structure": {"cell": {"a": 7.328, "b": 9.856, "c": 8.182, "beta": 106.81}, "sites": [["K", "4e", 0.1753, 0.1788, 0.0544], ["Ga", "4e", 0.2368, 0.5999, 0.2608], ["P", "4e", 0.1311, 0.5966, 0.8316], ["P", "4e", 0.4408, 0.6358, 0.6915], ["O", "4e", 0.0055, 0.5058, 0.2785], ["O", "4e", 0.0811, 0.737, 0.7533], ["O", "4e", 0.1424, 0.592, 0.0163], ["O", "4e", 0.3196, 0.6049, 0.5122], ["O", "4e", 0.3386, 0.5573, 0.8149], ["O", "4e", 0.3586, 0.0781, 0.7652], ["O", "4e", 0.4526, 0.7148, 0.2434]], "relaxed_in": "r²SCAN", "starting_structure": "a calculated one from the Materials Project"}, "ground_state": {"method": "r²SCAN", "program": "dft", "energy_above_hull_meV_per_atom": 0, "band_gap_eV": 5.49, "magnetic_order": "none"}, "notes_on_the_results": {"notes": ["Spin–orbit coupling doesn't change the gap in r²SCAN on this structure, and so is taken not to change HSE06's."], "on_the_method": {"known_error": "In our tests on 19 crystals other than halides to which it gave over 6 eV, HSE06 missed the measured gap, mostly an edge of absorption, by 0.65 eV on average, and was usually too narrow."}}, "run_times": {"this_property": ["HSE06 single point with band energies (44 atoms, 12 k-points, bands at 6 k-points): 36 s on 16 vCPUs (AMD EPYC).", "r²SCAN+SOC single point with band energies (44 atoms, 20 k-points, with a search for the band edges over many further k-points): 45 s on 16 vCPUs (AMD EPYC).", "Together these used 22 vCPU-minutes.", "Of these, the runs added for a study of the band edges with spin–orbit coupling (methods run: r²SCAN+SOC) used 12 vCPU-minutes.", "A calculation may also rest on runs that weren't added for it."]}}